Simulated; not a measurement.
{"material": "amorphous Si₇₆Al₈B₈Mg₈ oxide", "family": "silicate glasses and oxynitrides", "design": {"base": "Si", "second": "Al", "second_percent": 8, "third": "B", "third_percent": 8, "fourth": "Mg", "fourth_percent": 8, "nitrogen": 0}, "nominal_atomic_percent": {"Al": 2.82, "B": 2.82, "Mg": 2.82, "O": 64.79, "Si": 26.76}, "method": "One cell of this glass, which learned potentials quenched from the melt and DFT then relaxed. One cell's values scatter about the glass's. Springs kept the hot anions from pairing. So fast a quench leaves more disorder than a real glass has, and the composition may really crystallise or unmix. VASP then calculated the cells in r²SCAN+rVV10 at one k-point, without spin. A cell counts as relaxed if no force is over 0.15 eV/Å. A learned potential proposes how the ions follow a strain or a field, and directions in which it slides are pinned. That can leave one cell's modulus a fifth too high. The moduli are Voigt's averages, an upper bound. Neighbours are counted within 1.32 times the cation's usual distance to its three nearest anions, and their means are over the cations. The mean bond length averages each kind of bond's median. The formation energy is from the elements' crystals and molecules, whose runs had their own cutoff and k-meshes, with no correction. The electrons' responses are plain r²SCAN's. The spectrum is of independent electrons on a finer mesh, with the empty bands raised by HSE06's shift. Tauc's line is fitted where α is 30,000 to 200,000 per cm, and no gap is given where it ends well below the cells' lowest transitions. The index is at 633 nm, from ε∞ in a finite field, with that spectrum's dispersion.", "check_against_measurements": {"summary": "Against measurements on dense films and bulk glasses of oxides and oxynitrides, this method's mean error, and its root-mean-square error in a change, were: density 1% low and 5% (45 cases); Young's modulus 18% low and 21% (29 cases); index 1% high and 3% (34 cases); dielectric constant κ 3% low and 37% (76 cases); Tauc gap 13% low and 23% (31 cases, and 1 with no value). Over amorphous materials of all sorts, they were 1% high and 2% for 50 bond lengths, and 1% high and 13% for 53 coordination numbers. No formation energy or thermal conductivity was compared.", "properties": {"density": {"bar": "met", "least_change_taken_as_resolved": "12%"}, "Young's modulus": {"bar": "missed, with an error in a change of 21% (23% among films), against a bar of 11% and 64% for predicting no change", "least_change_taken_as_resolved": "26%"}, "refractive index": {"bar": "missed, with an error in a change of 4.1% among films, against a bar of 3.5% and 19% for predicting no change", "least_change_taken_as_resolved": "7%"}, "dielectric constant κ": {"bar": "missed, with an error in a change of 37% (45% among films), against a bar of 15% and 90% for predicting no change", "least_change_taken_as_resolved": "45%"}, "Tauc gap": {"bar": "missed, with an error in a change of 23%, against a bar of 9% and 39% for predicting no change", "least_change_taken_as_resolved": "26%"}, "mean bond length": {"bar": "missed, with an error in a change of 2.7% among films, against a bar of 2% and 22% for predicting no change", "least_change_taken_as_resolved": "4%"}, "mean coordination number": {"bar": "missed, with an error in a change of 13% (15% among films), against a bar of 10% and 69% for predicting no change", "least_change_taken_as_resolved": "17%"}}}, "atoms_in_the_cell": {"Al": 3, "B": 3, "Mg": 2, "O": 65, "Si": 27}, "density_g_per_cm3": 2.31, "youngs_modulus_gpa": 64.58, "mean_coordination": 3.914, "mean_bond_length_angstrom": 1.639, "formation_energy_ev_per_atom": -2.951, "static_dielectric_constant": 4.215, "refractive_index": 1.492, "tauc_gap_ev": 7.0, "bulk_modulus_gpa": 45.571, "shear_modulus_gpa": 25.55, "electronic_dielectric_constant": 2.2, "hse06_gap_between_levels_at_gamma_ev": 5.868, "failures": [], "structure_from_the_learned_potential": {"cubic_cell_side_angstrom": 11.235, "positions_angstrom": {"Al": [[1.313, 6.796, 1.465], [5.276, 5.339, 3.708], [9.12, 6.477, 4.718]], "B": [[4.892, 6.792, 6.288], [10.586, 9.007, 4.963], [5.499, 2.177, 1.196]], "Mg": [[2.345, 7.496, 10.113], [0.804, 9.983, 2.53]], "O": [[0.387, 10.19, 0.426], [5.263, 6.986, 4.919], [4.527, 2.996, 0.744], [9.989, 3.802, 0.999], [1.288, 3.816, 0.52], [4.751, 5.799, 2.159], [4.018, 2.894, 6.545], [6.423, 0.281, 7.013], [9.771, 10.095, 5.114], [1.29, 1.458, 10.752], [10.914, 1.286, 4.778], [10.054, 5.279, 9.956], [3.005, 3.326, 9.86], [4.244, 0.509, 5.484], [8.383, 7.21, 3.299], [4.578, 7.939, 6.951], [5.039, 7.673, 0.36], [9.812, 9.067, 10.091], [5.585, 3.106, 9.514], [2.764, 6.495, 0.531], [7.654, 0.275, 2.153], [5.362, 8.53, 2.827], [0.534, 3.514, 9.164], [3.582, 8.763, 9.408], [10.25, 0.4, 9.974], [9.46, 4.849, 4.124], [0.39, 5.555, 2.151], [7.74, 1.928, 8.662], [0.693, 9.347, 4.564], [1.603, 6.99, 5.49], [0.127, 10.977, 6.934], [7.238, 4.52, 8.142], [5.699, 10.19, 0.858], [5.782, 2.111, 2.524], [8.284, 2.535, 3.373], [1.302, 0.485, 2.822], [9.01, 0.962, 6.512], [0.205, 5.851, 7.742], [3.32, 8.717, 4.48], [7.876, 3.511, 5.788], [8.386, 10.584, 8.391], [3.958, 4.589, 4.511], [6.722, 0.767, 4.541], [9.993, 8.368, 1.492], [6.839, 4.712, 3.727], [2.468, 9.582, 7.096], [8.703, 6.083, 0.801], [0.67, 7.645, 11.188], [7.933, 3.85, 10.596], [2.166, 2.031, 4.834], [7.988, 10.765, 10.935], [0.501, 3.002, 2.95], [2.276, 4.784, 6.621], [6.2, 1.409, 0.291], [1.579, 7.99, 2.742], [8.366, 6.078, 6.271], [1.327, 10.604, 9.204], [4.702, 5.241, 10.71], [10.281, 7.734, 5.08], [4.748, 5.548, 6.782], [9.677, 4.035, 7.6], [2.399, 0.971, 7.292], [7.437, 8.315, 1.151], [5.733, 9.664, 5.166], [2.326, 7.109, 8.032]], "Si": [[6.903, 0.024, 0.74], [3.763, 4.411, 6.074], [0.936, 1.676, 3.794], [9.146, 4.75, 11.218], [4.451, 3.655, 10.493], [8.618, 7.4, 1.757], [5.879, 8.655, 1.303], [10.758, 8.765, 0.117], [1.583, 10.854, 7.611], [4.369, 6.242, 0.701], [9.081, 10.516, 9.816], [1.505, 3.033, 10.376], [0.202, 4.013, 1.739], [7.155, 3.341, 9.24], [8.294, 4.607, 6.909], [10.279, 0.253, 5.821], [3.343, 8.453, 7.895], [10.741, 4.655, 8.617], [5.767, 0.004, 5.564], [8.152, 3.923, 4.222], [0.539, 0.102, 10.407], [1.815, 8.146, 4.376], [3.182, 1.607, 6.011], [4.924, 8.557, 4.35], [7.867, 0.695, 7.617], [1.546, 6.178, 6.916], [7.139, 1.439, 3.161]]}}, "structure_relaxed_by_dft": {"cubic_cell_side_angstrom": 11.211, "positions_angstrom": {"Al": [[1.31, 6.779, 1.455], [5.27, 5.335, 3.699], [9.093, 6.47, 4.714]], "B": [[4.904, 6.768, 6.276], [10.554, 8.989, 4.949], [5.483, 2.183, 1.192]], "Mg": [[2.357, 7.48, 10.086], [0.837, 9.975, 2.508]], "O": [[0.393, 10.16, 0.436], [5.265, 6.963, 4.898], [4.505, 3.001, 0.737], [9.955, 3.789, 1.007], [1.276, 3.825, 0.521], [4.754, 5.784, 2.148], [4.031, 2.878, 6.536], [6.403, 0.284, 7.01], [9.737, 10.077, 5.097], [1.297, 1.456, 10.738], [10.897, 1.281, 4.76], [10.012, 5.268, 9.939], [2.985, 3.338, 9.825], [4.223, 0.483, 5.485], [8.357, 7.202, 3.301], [4.578, 7.912, 6.934], [5.032, 7.657, 0.346], [9.794, 9.038, 10.061], [5.558, 3.086, 9.478], [2.762, 6.476, 0.532], [7.631, 0.266, 2.147], [5.352, 8.516, 2.81], [0.514, 3.499, 9.146], [3.597, 8.748, 9.387], [10.229, 0.402, 9.965], [9.446, 4.839, 4.132], [0.373, 5.559, 2.153], [7.736, 1.924, 8.654], [0.693, 9.332, 4.547], [1.608, 6.974, 5.479], [0.121, 10.944, 6.916], [7.218, 4.516, 8.139], [5.669, 10.181, 0.841], [5.77, 2.113, 2.522], [8.275, 2.523, 3.369], [1.325, 0.499, 2.811], [8.986, 0.976, 6.489], [0.204, 5.841, 7.737], [3.32, 8.694, 4.468], [7.84, 3.503, 5.778], [8.385, 10.559, 8.356], [3.946, 4.585, 4.497], [6.696, 0.764, 4.535], [9.975, 8.341, 1.488], [6.829, 4.704, 3.71], [2.458, 9.553, 7.074], [8.666, 6.068, 0.81], [0.673, 7.617, 11.151], [7.892, 3.835, 10.592], [2.167, 2.035, 4.838], [7.965, 10.736, 10.901], [0.503, 3.01, 2.955], [2.28, 4.768, 6.616], [6.196, 1.425, 0.284], [1.579, 7.978, 2.726], [8.32, 6.071, 6.255], [1.318, 10.564, 9.191], [4.7, 5.234, 10.668], [10.261, 7.714, 5.083], [4.761, 5.521, 6.766], [9.65, 4.028, 7.573], [2.391, 0.97, 7.297], [7.426, 8.314, 1.143], [5.736, 9.628, 5.168], [2.333, 7.09, 8.015]], "Si": [[6.882, 0.031, 0.726], [3.763, 4.392, 6.062], [0.947, 1.683, 3.789], [9.109, 4.737, 11.203], [4.432, 3.648, 10.457], [8.596, 7.39, 1.758], [5.866, 8.647, 1.285], [10.737, 8.736, 0.113], [1.575, 10.823, 7.598], [4.368, 6.225, 0.691], [9.064, 10.488, 9.789], [1.493, 3.03, 10.357], [0.192, 4.014, 1.746], [7.129, 3.328, 9.228], [8.26, 4.601, 6.898], [10.252, 0.258, 5.804], [3.348, 8.437, 7.875], [10.705, 4.645, 8.601], [5.753, 11.206, 5.563], [8.137, 3.912, 4.213], [0.544, 0.1, 10.394], [1.812, 8.128, 4.363], [3.177, 1.596, 6.013], [4.924, 8.534, 4.336], [7.853, 0.698, 7.601], [1.543, 6.161, 6.905], [7.123, 1.432, 3.159]]}}, "run_times": ["melt and quench on the learned potential PET-MAD-S 1.6 (with VASP's single points, to correct its pressure), 6 runs (97 to 102 atoms): 6,809 to 7,817 s each on 4 vCPUs (AMD EPYC).", "r²SCAN+rVV10 relaxation in VASP, 6 runs (97 to 102 atoms): 204 to 905 s each on 16 vCPUs (AMD EPYC, Intel Xeon).", "r²SCAN response to a field in VASP, 4 runs (100 to 102 atoms): 912 to 1,320 s each on 16 vCPUs (AMD EPYC).", "r²SCAN response to a field in VASP (again, by damped steps, as the Born charges had missed their sum rule), 4 runs (100 to 102 atoms): 1,031 to 2,657 s each on 16 vCPUs (AMD EPYC, Intel Xeon).", "r²SCAN+rVV10 force constants in VASP, 4 runs (100 to 102 atoms): 460 to 884 s each on 16 vCPUs (AMD EPYC, Intel Xeon).", "r²SCAN+rVV10 elastic constants in VASP, 6 runs (97 to 102 atoms): 923 to 1,634 s each on 16 vCPUs (AMD EPYC, Intel Xeon).", "HSE06 levels in VASP, 4 runs (100 to 102 atoms): 162 to 381 s each on 16 vCPUs (AMD EPYC, Intel Xeon).", "r²SCAN optical spectrum in VASP, 4 runs (100 to 102 atoms): 551 to 823 s each on 16 vCPUs (AMD EPYC)."]}